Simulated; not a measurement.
{"formula": "LaCoGe2", "space_group": "Cmcm", "property": "pair of antisites", "of": {"defect": "Co and Ge on each other's sites", "charge": 0}, "method": {"name": "r²SCAN supercell, relaxed in a fixed cell", "program": "dft", "known_error": "It wasn't checked against measurement; in our tests larger cells changed it by up to 0.52 eV, and may change it by more where the two atoms aren't neighbours or leave their sites."}, "notes": ["Two nearby atoms of unlike elements, from among Co, Ge and La, were exchanged in an antiferromagnetic supercell of 64 atoms that repeats every 10.7 Å, and all atoms were relaxed in the fixed cell.", "An element's sites are numbered in the order in which the structure lists them."], "caution": "Some of these results are doubtful; see the notes after them.", "values": {"energy_to_exchange_two_nearby_atoms_eV": 0.84}, "structure": {"cell": {"a": 4.322, "b": 17.033, "c": 4.217}, "sites": [["La", "4c", 0, 0.11, 0.25], ["Co", "4c", 0, 0.3195, 0.25], ["Ge", "4c", 0, 0.4561, 0.25], ["Ge", "4c", 0, 0.7499, 0.25]], "relaxed_in": "r²SCAN", "starting_structure": "a calculated one from the Materials Project"}, "ground_state": {"method": "r²SCAN", "program": "dft", "energy_above_hull_meV_per_atom": 0, "magnetic_order": "antiferromagnetic"}, "notes_on_the_results": {"notes": ["Those differ slightly, which adds to the error of any difference between the runs, and can by itself fail a check.", "The cheapest pair that stays exchanged is Co–Ge1 (2.33 Å), whose exchange takes 0.84 eV.", "The mean distance to the atoms that were nearest to each site goes from 2.42 to 2.64 Å with Ge on Co's site (1 Co and 4 Ge, which end at 2.33 to 2.76 Å) and from 2.50 to 2.34 Å with Co on Ge1's site (3 Ge).", "The exchanged atoms' moments: Co +1.4 μB, against +1.0 on its own site. Each is counted in a sphere whose size follows the atom's shortest bond, so part of a change can come from that. It has a net moment of 1.10 μB.", "A learned potential (PET-OMat) gave DFT its first guesses, and found no other low minimum by pushing the atoms around this pair, leaving aside any in which it goes back. Also relaxed: Co–Ge2 (2.42 Å), 0.57 eV higher; Co–Ge2 (2.46 Å), 0.63 eV higher; Co–La (5.52 Å), 4.29 eV higher; Co–La (5.40 Å), 4.65 eV higher; Co–La (5.60 Å), 4.78 eV higher. Part of that comparison is only on the relaxation's coarser k-points. Co–La (3.57 Å), Co–La (3.24 Å), Co–La (3.26 Å) and Ge1–La (3.39 Å) don't count, since on relaxing one of the two atoms goes back to its own site. Further pairs were relaxed only with that potential, which puts Ge1–La (3.21 Å), Ge1–La (3.23 Å), Ge2–La (3.18 Å) and Ge2–La (3.22 Å) higher, though it can misrank them.", "The remaining notes are on the crystal's structure and ground state.", "Only some starts reach its moments, and DFT often gives such a metal moments that the real one lacks, so this one's may not be real.", "In its magnetic order, a distortion strains the crystal by up to 0.3%, which is averaged out in the structure that is given."]}, "run_times": {"this_property": ["The learned potential PET-OMat, relaxations of a supercell with an antisite pair, 2 runs (64 atoms): 46 s (11 defect positions) and 51 s (3 defect positions) on 16 vCPUs.", "r²SCAN relaxation in a fixed cell, 13 runs (64 atoms, 18 k-points, spin-polarised): from 3.2 min (5 steps) to 59 min (23 steps) on 16 vCPUs, summing to 3.8 h.", "r²SCAN single point, 14 runs (spin-polarised): from 23 s (16 atoms, 72 k-points) to 56 min (64 atoms, 144 k-points) on 16 vCPUs, summing to 2.1 h.", "r²SCAN single point (64 atoms, 144 k-points, spin-polarised): 15 min on 32 vCPUs (Intel Xeon).", "r²SCAN relaxation in a fixed cell, with its SCF unconverged, 2 runs (64 atoms, 18 k-points, spin-polarised): 29 to 66 min each on 16 vCPUs.", "r²SCAN relaxation in a fixed cell, 2 runs (64 atoms, 18 k-points, spin-polarised): 2.9 h (6 steps) and 3.7 h (7 steps) on 32 vCPUs (Intel Xeon).", "r²SCAN single point, with its SCF unconverged (64 atoms, 18 k-points, spin-polarised): 46 min on 16 vCPUs (Intel Xeon).", "r²SCAN single point (64 atoms, 18 k-points, spin-polarised): 70 min on 32 vCPUs (Intel Xeon).", "Together these used 388 vCPU-hours.", "Its runs, timed or not, include those on the perfect crystal."]}}